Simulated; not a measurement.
{"formula": "Y4CoPt3", "space_group": "Pmm2", "property": "orbital make-up of the electronic states", "method": {"name": "r²SCAN, with Löwdin's projections of the states", "program": "our DFT code", "known_error": "In our tests on 61 crystals, our DFT code and VASP agreed within 0.05 eV on a centre and 1 point on a share nine times in ten, but another choice of orbitals often changes a share by 10 to 60% of itself, and typically moves a centre by 0.1 eV, or by 0.3 for an early metal's d and 0.7 for a metal's p."}, "notes": ["Our DFT code projects the states on free atoms' orbitals, made orthogonal by Löwdin's method, and our own script averages over energy, so counts and shares are approximate.", "A shell's centre is the mean energy of the middle 80% of its filled states, over all its element's atoms, and its marks are the means around their 10% and 90% points. Its count includes its share of the bonds, so a formally empty shell has one too.", "Energies are from the Fermi level, and states are counted down to −12 eV, or −17 for Y 4d. A shell may have gaps between its marks, so its centre is a mean and needn't be a level. Weight in a distant band can pull a mark far out, and the centre too.", "Densities of states are of both spins, and are converged to about 5%, except beside narrow peaks and in dips. Those at the Fermi level are averaged over about 0.1 eV, so beside a steep edge they take in its tail.", "The rest of the states lies in shells that aren't named, such as most elements' outer s, or in no orbital, as between the atoms. Most metals' empty p shells aren't projected on, so their neighbours' counts and shares take in part of that weight.", "The d shell of Y is wide enough to take in part of the neighbours' states, so its weight in the filled states and at the Fermi level can be too high.", "These states are calculated without spin–orbit coupling, which would split Pt 5d.", "The remaining notes are on the crystal's structure and ground state.", "r²SCAN puts the magnetic metals Cr, Fe and Co too low in energy beside many of their compounds, so one that has been made can seem unstable, most of all where that element is among its competing phases.", "r²SCAN can give a metal moments that are too large, or that the real one lacks, and can choose the wrong order."], "values": {"filled_shells": {"Y 4d": {"electrons_per_atom": 2.0, "centre_eV": -2.5, "lower_mark_eV": -4.8, "upper_mark_eV": -0.3}, "Pt 5d": {"electrons_per_atom": 9.0, "centre_eV": -3.57, "lower_mark_eV": -4.6, "upper_mark_eV": -2.3}, "Co 3d": {"electrons_per_atom": 7.8, "centre_eV": -2.1, "lower_mark_eV": -3.8, "upper_mark_eV": -0.9}}, "states_at_the_fermi_level_per_eV_per_atom": 0.7, "mean_states_per_eV_per_atom_in_ranges_from_the_fermi_level": {"−1.5 to 0 eV": 0.64, "−0.3 to 0 eV": 0.59, "0 to 0.3 eV": 0.78, "0 to 1.5 eV": 0.83}, "shares_at_the_fermi_level_percent": {"Y 4d": 58, "Co 3d": 11, "Pt 5d": 7, "the rest": 24}, "states_at_the_fermi_level_per_eV_per_atom_of_its_element": {"Y 4d": 0.81, "Pt 5d": 0.13, "Co 3d": 0.64}}, "structure": {"cell": {"a": 3.862, "b": 4.258, "c": 10.744}, "sites": [["Y", "1a", 0, 0, 0], ["Y", "1b", 0, 0.5, 0.2841], ["Y", "1c", 0.5, 0, 0.5037], ["Y", "1d", 0.5, 0.5, 0.782], ["Pt", "1a", 0, 0, 0.7302], ["Pt", "1b", 0, 0.5, 0.5541], ["Pt", "1c", 0.5, 0, 0.2178], ["Co", "1d", 0.5, 0.5, 0.0748]], "relaxed_in": "r²SCAN", "starting_structure": "a guess, made by putting other elements into a known structure and scaling its cell"}, "ground_state": {"method": "r²SCAN", "program": "our DFT code", "energy_above_hull_meV_per_atom": 61, "magnetic_order": "ferromagnetic"}, "notes_on_the_results": {"notes": ["Within 1.5 eV of the Fermi level the density of states, per eV and atom and averaged over about 0.1 eV, is highest (1.01) at +1.00 eV. Within 1.5 eV of the Fermi level it is lowest (0.42) at the lower end of that range."]}, "run_times": {"this_property": ["Our DFT code, r²SCAN single point with density of states (8 atoms, 288 k-points, 1,632-point k-mesh for the density of states, spin-polarised): 95 s on 16 vCPUs (AMD EPYC)."]}}